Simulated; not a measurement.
{"formula": "Bi2Te2Se", "space_group": "R-3m", "property": "Seebeck coefficient against doping and temperature", "of": {"carriers": "electrons"}, "method": {"name": "Boltzmann equation at a constant relaxation time, on HSE06's bands with spin–orbit coupling, as our own script fitted them to its levels and r²SCAN's", "program": "The DFT code and BoltzTraP2 26.3.1", "known_error": "In our tests on 16 doped crystals with gaps under 1 eV in r²SCAN, it missed 66 measured coefficients by 20 μV/K in the median, and nine in ten by under 70. Our checks add no k-points between the lines that a note describes, so a value can occasionally be off by several times what they show, above all where many bands cross near an edge, as in a supercell."}, "notes": ["The undoped values hang on the gap, and the coefficient above all on the assumption that electrons and holes have the same relaxation time. At 300 K they hold only for a perfect crystal, since a real one's defects can outnumber so few carriers.", "Each mass is that of one parabolic band with as many electrons and the same conductivity or Seebeck coefficient. Those are of the electrons alone, and count the undoped crystal's own among them.", "While one sign of carrier conducts, the coefficient depends on how the relaxation time changes with energy, and not on its length. The second set of values has scattering in proportion to the density of states, which in doped crystals missed measurements by more, nearly always falling short, and sometimes had the wrong sign.", "Doping only moves the Fermi level in the static crystal's bands, which is crude at 10²¹ per cm³. Phonon drag and polarons are left out, and whether the crystal can be so doped or so heated isn't calculated.", "The remaining notes are on the crystal's structure and ground state.", "The ground state's two gaps alone don't show whether spin–orbit coupling has inverted the bands.", "Without spin–orbit coupling, the gap in r²SCAN+rVV10 of a compound of Pb, Bi or Po can be far wider than the real one, as it is in PbTe and Bi₂Te₃.", "With spin–orbit coupling a gap in r²SCAN+rVV10 is usually too narrow, unless the bands are inverted, so it needn't be nearer the real one than the gap without."], "caution": "Some of these results are doubtful; see the notes after them.", "structure": {"cell": {"a": 4.302, "c": 30.935}, "sites": [["Bi", "6c", 0, 0, 0.3931], ["Te", "6c", 0, 0, 0.2168], ["Se", "3a", 0, 0, 0]], "relaxed_in": "r²SCAN+rVV10", "starting_structure": "a calculated one from the Materials Project"}, "values": {"net_doping_per_cm3": [1e+18, 1e+19, 1e+20, 1e+21], "seebeck_coefficient_microvolt_per_K": {"300 K": [-324, -148, -47, null], "600 K": [-80, -200, -86, null], "900 K": [-32, -97, -120, null]}, "seebeck_coefficient_with_scattering_by_density_of_states_microvolt_per_K": {"300 K": [-282, -99, -29, null], "600 K": [-225, -164, -49, null], "900 K": [-164, -156, -69, null]}, "seebeck_coefficient_by_axis_microvolt_per_K": {"a": {"300 K": [-324, -148, -47, null], "600 K": [-107, -205, -86, null], "900 K": [-59, -116, -118, null]}, "c": {"300 K": [-315, -144, -36, null], "600 K": [266, -71, -115, null], "900 K": [267, 185, -187, null]}}, "conductivity_over_relaxation_time_1e18_per_ohm_m_s": {"300 K": [0.18, 1.7, 12, null], "600 K": [0.72, 1.6, 11, null], "900 K": [2.5, 2.9, 11, null]}, "conductivity_over_relaxation_time_by_axis_1e18_per_ohm_m_s": {"a": {"300 K": [0.25, 2.4, 17, null], "600 K": [1.0, 2.3, 16, null], "900 K": [3.5, 4.1, 15, null]}, "c": {"300 K": [0.018, 0.18, 0.69, null], "600 K": [0.15, 0.17, 0.85, null], "900 K": [0.63, 0.54, 1.1, null]}}, "undoped_seebeck_coefficient_microvolt_per_K": {"300 K": -63, "600 K": -33, "900 K": -23}, "undoped_seebeck_coefficient_with_scattering_by_density_of_states_microvolt_per_K": {"300 K": -433, "600 K": -227, "900 K": -165}, "undoped_seebeck_coefficient_by_axis_microvolt_per_K": {"a": {"300 K": -101, "600 K": -63, "900 K": -51}, "c": {"300 K": 394, "600 K": 309, "900 K": 274}}, "undoped_conductivity_over_relaxation_time_1e18_per_ohm_m_s": {"300 K": 0.023, "600 K": 0.68, "900 K": 2.5}, "undoped_conductivity_over_relaxation_time_by_axis_1e18_per_ohm_m_s": {"a": {"300 K": 0.032, "600 K": 0.94, "900 K": 3.5}, "c": {"300 K": 0.0052, "600 K": 0.17, "900 K": 0.65}}, "undoped_carriers_of_each_sign_per_cm3": {"300 K": 8.2e+16, "600 K": 3e+18, "900 K": 1.3e+19}, "fermi_level_above_the_conduction_band_bottom_eV": {"300 K": [-0.04, 0.04, 0.21, null], "600 K": [-0.06, 0.0, 0.2, null], "900 K": [-0.04, -0.01, 0.18, null]}, "conductivity_mass_in_electron_masses": {"300 K": [0.16, 0.17, 0.24, null], "600 K": [0.19, 0.2, 0.25, null], "900 K": [0.23, 0.23, 0.27, null]}, "seebeck_mass_in_electron_masses": {"300 K": [0.28, 0.28, 0.34, null], "600 K": [0.3, 0.3, 0.33, null], "900 K": [0.32, 0.32, 0.34, null]}, "highest_power_factor_over_relaxation_time_1e10_W_per_m_K2_s": {"300 K": 3.7, "600 K": 9.7, "900 K": 22}, "doping_at_that_power_factor_per_cm3": {"300 K": 1e+19, "600 K": 4e+19, "900 K": 5e+20}, "seebeck_coefficient_at_that_power_factor_microvolt_per_K": {"300 K": -131, "600 K": -132, "900 K": -77}, "with_a_coefficient_of_at_least_100_microvolt_per_K": {"highest_power_factor_over_relaxation_time_1e10_W_per_m_K2_s": {"900 K": 15}, "doping_at_that_power_factor_per_cm3": {"900 K": 1e+20}, "seebeck_coefficient_at_that_power_factor_microvolt_per_K": {"900 K": -120}}, "gap_of_these_bands_eV": 0.27}, "ground_state": {"method": "r²SCAN+rVV10", "program": "dft", "energy_above_hull_meV_per_atom": 0, "magnetic_order": "none"}, "notes_on_the_results": {"notes": ["The bands are r²SCAN's, corrected by a fit to HSE06's own levels at 48 k-points. Near the edges the fit misses a point that is left out of it by about 1 meV, on average.", "The bands have a gap of 0.27 eV, against a gap of 0.23 eV in r²SCAN with spin–orbit coupling. HSE06 was made self-consistent on a thin k-mesh, which can widen a narrow gap by about 0.05 eV.", "Within 0.3 eV of their bottom, the conduction bands have minima at Γ (one valley).", "The sums count the calculated bands' states within 1.2 eV of the band edges, with BoltzTraP2's limit on the Fermi function's argument (fd._FD_XMAX) set to 60. For the second set, our script finds the mean squared velocity at each energy in bins of 0.005 meV, on up to eight randomly shifted k-meshes.", "BoltzTraP2 interpolated the bands from 1,858 k-points that symmetry leaves distinct, and misses further points near the edges by about 1 meV. The crystal's lattice planes lie up to 10.3 Å apart, so each k-point near a band edge was put on a line of 16 across the zone, at right angles to those planes. As a check, the sums were repeated with lines of half as many, and with a Fourier series that is smoother from one line to the next, and on a coarser mesh of the interpolated bands, each time with other random shifts. That changes the given tables of Seebeck coefficients and conductivities by 2% or less, with a coefficient's size taken as at least 86 μV/K and at most 500.", "The undoped crystal's own electrons and holes change the coefficient by 10 μV/K or more up to 10¹⁹ per cm³ at 600 K and up to 10¹⁹ at 900 K, and the second set's often at heavier doping and lower temperature too. Those values hang on the gap, and on giving electrons and holes the same relaxation time.", "A null Seebeck coefficient at one doping is where the Fermi level would lie over 0.5 eV beyond the gap, which wasn't calculated.", "The values without an axis are for grains of all orientations side by side. It can conduct under 5% as well along c as it does at best, so the coefficient there is of little use, and a few carriers of the other sign can set it.", "The highest power factor is sought among the dopings of 10¹⁷ to 10²¹ per cm³ that give the coefficient the carriers' own sign, and leave the Fermi level within 0.5 eV of the gap. At 900 K it is still rising at one of those limits. At 900 K its coefficient is under 100 μV/K in size, so the carriers' own conduction of heat would leave a poor thermoelectric."]}, "run_times": {"this_property": ["r²SCAN single point, 2 runs (5 atoms): 3 s (64 k-points) and 6 s (338 k-points) on 4 vCPUs (AMD EPYC).", "r²SCAN single point with band energies, 2 runs (5 atoms, 147 k-points): 4 s (bands at 3 k-points) and 14 s (bands at 88 k-points) on 4 vCPUs.", "r²SCAN+SOC single point with band energies, 15 runs (5 atoms, 121 k-points): from 20 s (bands at 55 k-points) to 2.6 min (bands at 161 k-points) on 16 vCPUs, summing to 23 min.", "r²SCAN+SOC single point with band energies, 2 runs (5 atoms, 121 k-points): 47 s (bands at 8 k-points) and 56 s (bands at 6 k-points) on 4 vCPUs (Intel Xeon).", "Gaussian-process model of a hybrid's correction to the bands, 3 runs: 2 s each on 4 vCPUs (AMD EPYC), summing to 6 s.", "HSE06+SOC single point with band energies, 2 runs (5 atoms, 32 k-points, light settings): 4.2 min (bands at 18 k-points) and 4.3 min (bands at 22 k-points) on 16 vCPUs (AMD EPYC).", "BoltzTraP2, band interpolation and Boltzmann transport, 4 runs (5 atoms, 6 bands): from 43 s (1,078 irreducible k-points) to 2.1 min (1,858 irreducible k-points) on 4 vCPUs, summing to 5.3 min.", "BoltzTraP2, band interpolation and search for valleys (5 atoms, 6 bands, 421 irreducible k-points): 13 s on 4 vCPUs (Intel Xeon).", "Together these used 9.0 vCPU-hours."]}}